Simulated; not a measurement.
{"formula": "K2SrNb6Cl18", "space_group": "R-3", "property": "relaxed structure and formation energy", "method": {"name": "r²SCAN", "program": "dft", "known_error": "On oxides and halides in our tests, it missed measured formation enthalpies by 0.07 eV per atom and volumes by 1% on average. Its competing phases and elements may have used any of our builds. Put on one zero, their energies agreed within 0.13 meV per atom in nine of ten, but about one magnetic run in fifty ended in another state."}, "notes": ["A learned potential took the relaxation's first steps, and DFT finished it. No distortion of lower symmetry was looked for, except any that an order of spins or orbitals brings, so the crystal may be unstable against one.", "The hull is built from a list of measured and predicted phases of these elements, in the same method. Most of those were relaxed by a learned potential and then loosely by DFT, which in a few left the potential's cell as it was.", "In our tests the cohesive energies of 22 transition metals missed by 0.4 eV per atom on average, and a compound carries its elements' errors in proportion.", "A label such as Cl1 counts that element's sites, in the structure's order.", "The formation energy is relative to bcc K, fcc Sr (ferromagnetic in r²SCAN, unlike the real metal; the moments lower that metal by about 8 meV per Sr atom), bcc Nb and Cl₂ molecules.", "Our list of phases has no other structure of this formula, so none was compared.", "The gap of a halide in r²SCAN is typically 25 to 35% too narrow, by our tests."], "structure": {"cell": {"a": 9.397, "c": 26.126}, "sites": [["K", "6c", 0, 0, 0.2777], ["Sr", "3a", 0, 0, 0], ["Nb", "18f", 0.029, 0.1924, 0.5455], ["Cl", "18f", 0.0341, 0.2255, 0.3917], ["Cl", "18f", 0.0425, 0.2758, 0.937], ["Cl", "18f", 0.0727, 0.248, 0.1667]], "relaxed_in": "r²SCAN", "before_relaxation": {"source": "a measured one from the Crystallography Open Database", "space_group": "R-3", "cell": {"a": 9.302, "c": 25.941}, "sites": [["K", "6c", 0, 0, 0.2784], ["Sr", "3a", 0, 0, 0], ["Nb", "18f", 0.029, 0.1947, 0.5459], ["Cl", "18f", 0.0339, 0.2272, 0.3913], ["Cl", "18f", 0.0454, 0.2768, 0.9371], ["Cl", "18f", 0.0712, 0.2448, 0.1666]]}}, "values": {"formation_energy_eV_per_atom": -1.822, "energy_above_hull_meV_per_atom": 0, "cohesive_energy_eV_per_atom": 4.25, "band_gap_eV": 1.19, "gap_is_direct": true, "least_direct_gap_eV": 1.19, "density_g_per_cm3": 3.39, "volume_Å3_per_atom": 24.67, "magnetic_order": "none", "dimensions_of_bonding": 3, "is_polar": false, "nearest_neighbours_Å": {"Nb–Cl": 2.46, "Sr–Cl": 2.92, "K–Cl": 3.31}, "neighbours": {"K": "12 Cl at 3.31 to 3.67 Å [KCl₁₂ anticuboctahedron]", "Sr": "6 Cl at 2.92 Å [SrCl₆ octahedron]", "Nb": "5 Cl (2 at 2.46, 2 at 2.47 and 1 at 2.63 Å) and 4 Nb at 2.92 Å", "Cl1": "2 Nb at 2.47 Å (73° apart) and 2 K at 3.58 and 3.67 Å", "Cl2": "1 Nb at 2.63 Å, 1 Sr at 2.92 Å and 1 K at 3.31 Å", "Cl3": "2 Nb at 2.46 Å (73° apart) and 1 K at 3.57 Å"}, "lowest_mixture_of_other_formulas": [{"formula": "K2Nb3Cl9", "space_group": "C2/m", "share_of_atoms": 0.518, "formation_energy_eV_per_atom": -1.779, "structure_is_from": "the Materials Project"}, {"formula": "Nb3Cl7", "space_group": "Cmce", "share_of_atoms": 0.37, "formation_energy_eV_per_atom": -1.545, "structure_is_from": "the Materials Project"}, {"formula": "SrCl2", "space_group": "Fm-3m", "share_of_atoms": 0.111, "formation_energy_eV_per_atom": -2.853, "structure_is_from": "the Materials Project"}], "energy_above_that_mixture_meV_per_atom": -11}, "measured": ["Measured at an unlisted temperature: a = 9.302 Å and c = 25.941 Å (Duraisamy and Lachgar, Acta Crystallographica C, 2002; COD 2012743). The relaxed volume is 2.8% larger. In the measured cell, the relaxed fractional coordinates put every atom within 0.03 Å of its measured place.", "Measured: volume 24.00 Å³/atom (273 K, diffraction)."], "notes_on_the_results": {"notes": ["Through its 6 Cl, Sr shares corners with 6 Nb. Through its 5 Cl, Nb shares corners with 1 Sr and 4 Nb (Nb–Cl–Nb 73°). That count leaves out K.", "The relaxed crystal is itself among the listed phases, one from the Materials Project, and the Materials Project or the COD lists a sample in its space group.", "No lower state came from starting with parallel or opposed spins.", "The band gap is direct, at the zone-boundary point k = (0, 0, 1.5). The conduction bands are as low at a point near k = (0.21, −0.12, 1.02), to within 0.01 eV. Here k is in the reciprocal axes of the conventional cell."]}, "run_times": {"relaxation_and_ground_state": ["r²SCAN single point, 2 runs (27 atoms, 16 k-points): 13 s (light settings) and 33 s (spin-polarised) on 4 vCPUs (AMD EPYC).", "r²SCAN single point, 2 runs (27 atoms): 12 s (4×4×4 k-mesh) and 13 s (16 k-points, spin-polarised, light settings) on 16 vCPUs (AMD EPYC).", "r²SCAN relaxation (27 atoms, 16 k-points, 5 steps): 11 s on 16 vCPUs (AMD EPYC).", "r²SCAN single point with band energies, 3 runs (27 atoms, 16 k-points): from 12 s (bands at 22 k-points) to 13 s (bands at 38 k-points) on 16 vCPUs (AMD EPYC), summing to 37 s.", "Together these used 23 vCPU-minutes."]}}